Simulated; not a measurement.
{"formula": "Nb2PS10", "space_group": "P2_12_12", "property": "point defect", "of": {"defect": "interstitial H"}, "method": {"name": "HSE06 supercell at one k-point, with the atoms held where r²SCAN+rVV10 left them after a search in PBEsol, and corrected for its size", "program": "VASP 6.6.1, with our DFT code for the band gap and the permittivities, and pydefect 0.10.1 for the correction", "known_error": "Hydrogen's levels were 0.09 eV from measured ones on average in eight semiconductors."}, "notes": ["Charges from +1 to −1 were calculated, in a supercell of 104 atoms whose images lie 14.4 Å apart. There, at one mean-value k-point, away from Γ, VASP relaxed 14 defect structures with PBEsol, and then, with r²SCAN+rVV10, the best at each charge that the defect held. A relaxation stops, often at its first step in the second functional, once it is predicted to gain under 4 meV more in the first or 8 meV in the second, and that gain is counted. One that runs out of steps may have up to 50 meV left. The size correction (after Kumagai and Oba) uses a static permittivity of 4.8 to 7.5 by axis.", "Only its likeliest places were calculated, so a lower one may have been missed. Only the nearest neighbours are listed, so longer bonds may be left out.", "The remaining notes are on the crystal's structure and ground state.", "The gap in r²SCAN+rVV10 is typically 20 to 30% too narrow, by our tests."], "caution": "Some of these results are doubtful; see the notes after them.", "values": {"host_band_gap_eV": 2.36, "stable_charges": null, "transition_levels": [{"charges": "+1/-1", "above_valence_band_eV": null, "below_conduction_band_eV": null}]}, "structure": {"cell": {"a": 12.991, "b": 13.84, "c": 7.195}, "sites": [["Nb", "4c", 0.0827, 0.2457, 0.4394], ["Nb", "4c", 0.2093, 0.748, 0.4314], ["P", "4c", 0.0571, 0.6539, 0.1226], ["S", "4c", 0.0601, 0.6187, 0.3997], ["S", "4c", 0.0663, 0.8128, 0.6464], ["S", "4c", 0.0655, 0.8765, 0.3901], ["S", "4c", 0.0716, 0.5327, 0.9455], ["S", "4c", 0.0736, 0.2718, 0.0804], ["S", "4c", 0.1508, 0.357, 0.6815], ["S", "4c", 0.1704, 0.1074, 0.596], ["S", "4c", 0.1902, 0.7238, 0.0713], ["S", "4c", 0.2001, 0.3869, 0.4196], ["S", "4c", 0.2211, 0.1325, 0.3328]], "relaxed_in": "r²SCAN+rVV10", "starting_structure": "a measured one from the Crystallography Open Database"}, "ground_state": {"method": "r²SCAN+rVV10", "program": "our DFT code", "energy_above_hull_meV_per_atom": 0, "magnetic_order": "none"}, "notes_on_the_results": {"notes": ["VASP then ran HSE06 on three of the defect's structures and on the perfect cell, with the atoms held. Those are the states that were stable in r²SCAN or might become so, and the hybrid hasn't tested any other charge. The valence-band top is the perfect cell's highest level, moved by r²SCAN's step from its k-point to the true top, and the gap of 2.4 eV is HSE06's by our DFT code.", "As the Fermi level rises through the gap, the defect's charge seems to go from +1 to −1. (+1/−1) isn't settled: at a charge of 0, no state was found that holds its hole, but with a calculated band mass of 2.2 free-electron masses that would be bound too tightly for a hydrogen-like model. Whatever that state's energy, the charges +1 and −1 cross 0.44 eV above the valence-band top and 1.92 eV below the conduction-band bottom, so the acceptor level is at least that deep. The charge of +1 may not be stable at all, since the state at a charge of 0 may lie lower.", "Counting from the valence-band top, the study from r²SCAN+rVV10's energies, in the same gap, has (+1/−1) unsettled at 0.37 eV.", "At a charge of +1, it has 1 S at 1.36 Å. At a charge of −1, it has 2 S at 1.58 to 1.65 Å.", "These further numbers aren't settled. By HSE06's own states, at +1, 0 and −1, (0/−1) lies 0.38 eV inside the valence band."]}, "run_times": {"this_property": ["Our DFT code, r²SCAN single point (52 atoms, 8 k-points): 29 s on 4 vCPUs (Intel Xeon 6975P-C).", "Our DFT code, r²SCAN single point (52 atoms, 32 k-points): 21 s on 16 vCPUs (AMD EPYC).", "Our DFT code, r²SCAN single point with band energies, 2 runs (52 atoms, 8 k-points): 4 s (bands at 36 k-points) and 5 s (bands at 52 k-points) on one H100 GPU.", "Our DFT code, r²SCAN single point with band energies, 4 runs (52 atoms): from 34 s (16 k-points, bands at 4 k-points) to 1.9 min (8 k-points, bands at 8 k-points) on 4 vCPUs, summing to 4.8 min.", "Our DFT code, HSE06 single point with band energies (52 atoms, 4 k-points, bands at 3 k-points): 6.0 min on 32 vCPUs (AMD EPYC).", "Our DFT code, r²SCAN DFPT Γ-point phonons, permittivity and Born charges with their ground state (52 atoms, 16 k-points, further k-points of its own for the field's response): 8.5 min on 16 vCPUs (AMD EPYC).", "pydefect, finite-size charge corrections, 16 runs: 2 to 3 s each on 4 vCPUs (AMD EPYC), summing to 36 s.", "Its runs, timed or not, include those on the perfect crystal, and the semilocal search for the defect's structures."]}}